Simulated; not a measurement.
{"formula": "ZnNpO4", "space_group": "Cmmm", "property": "Bader charges", "method": {"name": "r²SCAN+U (U = 1 eV on Np), with Bader's analysis of the density", "program": "our DFT code", "known_error": "In our tests on over 100 crystals, our DFT code's and VASP's mean charges of an element differed by 0.01 e in the median, and by about 0.3 e at most, in perchlorates, where our DFT code's match a calculation with all the electrons."}, "notes": ["Sites are numbered by element in the order of the structure's list, and are given only where an element's atoms differ by 0.05 e or more.", "A Bader charge is not an oxidation state: in a salt it's usually smaller, and in an alloy it also counts how the atoms share the space.", "Our own script averages the atoms' charges, and gives any maximum of the density on a bond between two like atoms of a non-metal or metalloid to those atoms.", "The values leave out spin–orbit coupling.", "The remaining notes are on the crystal's structure and ground state.", "The ground state's moments on neptunium are the spins alone, without the orbital moments that spin–orbit coupling brings. The real moments on neptunium, and their order, may be quite different, or they may vanish.", "With spin–orbit coupling a gap in r²SCAN+U is usually too narrow, so it needn't be nearer the real one than the gap without.", "r²SCAN+U can choose the wrong magnetic order, or give one to a crystal that really has none."], "structure": {"cell": {"a": 6.525, "b": 6.493, "c": 3.491}, "sites": [["Zn", "2a", 0, 0, 0], ["Np", "2c", 0.5, 0, 0.5], ["O", "4h", 0.2079, 0, 0.5], ["O", "4i", 0, 0.3017, 0]], "relaxed_in": "r²SCAN+U (U = 1 eV on Np)", "starting_structure": "a calculated one, made by putting other elements into a structure from the Materials Project or the Crystallography Open Database and relaxing it with the learned potential PET-OMat"}, "values": {"mean_charges_e": {"Zn": 1.44, "Np": 2.86, "O": -1.08}, "charges_of_unlike_sites_e": {"O1": -1.03, "O2": -1.12}, "mean_basin_volumes_Å3": {"Zn": 9.1, "Np": 14.2, "O": 12.7}}, "ground_state": {"method": "r²SCAN+U", "program": "our DFT code", "energy_above_hull_meV_per_atom": 0, "magnetic_order": "antiferromagnetic"}, "run_times": {"this_property": ["Our DFT code, r²SCAN+U single point with Bader charges (12 atoms, 256 k-points, spin-polarised): 44 s on 16 vCPUs (Intel Xeon)."]}}